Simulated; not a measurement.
{"formula": "Sc4Rh2PtSn", "space_group": "R-3m", "property": "Bader charges", "method": {"name": "r²SCAN, with Bader's analysis of the density", "program": "our DFT code", "known_error": "In our tests on over 100 crystals, our DFT code's and VASP's mean charges of an element differed by 0.01 e in the median, and by about 0.3 e at most, in perchlorates, where our DFT code's match a calculation with all the electrons."}, "notes": ["Sites are numbered by element in the order of the structure's list, and are given only where an element's atoms differ by 0.05 e or more.", "A Bader charge is not an oxidation state: in a salt it's usually smaller, and in an alloy it also counts how the atoms share the space.", "Our own script averages the atoms' charges, and gives any maximum of the density on a bond between two like atoms of a non-metal or metalloid to those atoms.", "Electrons between the atoms, as in an electride, count as an atom's unless the density has a maximum there.", "The values leave out spin–orbit coupling."], "structure": {"cell": {"a": 4.689, "c": 23.078}, "sites": [["Sc", "6c", 0, 0, 0.1183], ["Sc", "6c", 0, 0, 0.3698], ["Rh", "6c", 0, 0, 0.2472], ["Pt", "3a", 0, 0, 0], ["Sn", "3b", 0, 0, 0.5]], "relaxed_in": "r²SCAN", "starting_structure": "a calculated one from the Alexandria database"}, "values": {"mean_charges_e": {"Sc": 1.57, "Rh": -1.57, "Pt": -2.01, "Sn": -1.14}, "charges_of_unlike_sites_e": {"Sc1": 1.54, "Sc2": 1.61}, "mean_basin_volumes_Å3": {"Sc": 10.7, "Rh": 24.8, "Pt": 27.0, "Sn": 27.0}}, "ground_state": {"method": "r²SCAN", "program": "our DFT code", "energy_above_hull_meV_per_atom": 100, "magnetic_order": "none"}, "run_times": {"this_property": ["Our DFT code, r²SCAN single point with Bader charges (8 atoms, 784 k-points): 20 s on 4 vCPUs (AMD EPYC)."]}}